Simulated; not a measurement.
{"property": "adsorption energy", "adsorbate": "AlMe", "adsorbate_name": "methylaluminium", "adsorbate_formula": "CH3Al", "surface": "bare Cu(111)", "series": ["Adsorption of AlMe on the metals, nitrides and oxides that meet in selective deposition, changing the surface"], "definition": "The energy of the slab with one adsorbate, less those of the relaxed clean slab and the free adsorbate, so that a negative one means binding. It has no zero-point, thermal or spin–orbit term.", "method": "Plane-wave PAW DFT, with a dipole correction and Gaussian smearing of 0.2 eV, extrapolated to none. r²SCAN+rVV10 relaxed the slabs at a cutoff of 570 eV with a shifted 2×2 mesh, and their energies are single points with a shifted 4×4 mesh. rev-vdW-DF2, vdW-DF2 and RPBE each relaxed the lowest structure and its references again, with no search of its own (so a looser form may be lower in it) and with the slab scaled to its own lattice, at 510 eV (570 for vdW-DF2). The free adsorbate is in a box, at Γ with 0.01 eV of smearing. The DFT code's cutoffs are the middle of a smooth edge, and its single points have its search for lower electronic states. The slab's runs have no spin.", "slab": "The slab was cut from the bulk crystal, with 4 atomic layers. The lowest 2 are held at the bulk's places. Its cell has 64 Cu, and one adsorbate on one side, which is 1.14 per nm².", "search": "The learned potential PET-MAD with D3 and another learned potential proposed poses from 208 starts and 48 further moves. DFT took a few steps in 10 trials, and went on to relax 3. The search was for the whole molecule, and didn't look for its reactions, whose products may lie much lower. Starts were put in contact, so a barrier may lie between the gas and a structure here.", "known_errors": "Against 21 measured energies of atoms, CH₃, CO and NO on late transition metals, most at a higher coverage than ours, r²SCAN+rVV10 failed our check. It missed them by 0.55 eV on average (23% of their mean), always binding too strongly, and changes between like cases by 0.14 eV (38%). The other methods' errors in the energies were 20% in rev-vdW-DF2, 8% in vdW-DF2 and 8% in RPBE. For CO and NO alone r²SCAN+rVV10's error was 51%, and it put CO on another site on 4 of 5 metals where it is measured on top. None of those adsorbates had Al. Against the RPA on its own structures, on Cu, Ru, Mo and TiN, r²SCAN+rVV10 bound molecules more strongly by 0.42 eV on average (44%, in 38 cases), and atoms and radicals by 0.45 eV (12%, in 17). rev-vdW-DF2 did so by 21% and 13%. In 70 random cases, two searches that were at least as thorough as this one differed by over 0.05 eV in five (by up to 1.2 eV, or about 50%), and in a sixth only one of them found a minimum with the molecule whole. So a lower structure is missed in a few per cent or more. In 25 cases, 1.3 to 2 times the area moved the energy by 0.02 eV on average (1%), and 0.19 at most. On ten metallic faces two more held layers moved CO's and O's energies by 0.06 eV on average (2%), and by 0.13 at most.", "adsorption_energy_eV": {"r²SCAN+rVV10": -3.32, "rev-vdW-DF2": -2.82, "vdW-DF2": -2.04, "RPBE": -2.4}, "agreement": "The 4 functionals agree on the sign. They span 1.28 eV, or 39% of r²SCAN+rVV10's value.", "in_r²SCAN+rVV10": {"geometry": {"about": "A bond here is a distance within 0.4 Å of the sum of two covalent radii, or 0.3 Å with H.", "binding": "Its Al is bonded to 3 Cu of the surface, in a hollow with no atom of the next layer beneath it.", "bonds_to_the_surface": {"adsorbate Al (which had bonds to 1 C) to surface Cu": {"ang": [2.4, 2.4, 2.42], "bond_index_ICOBI": [0.37, 0.37, 0.37]}}, "height_of_its_lowest_Al_over_the_outermost_Cu_ang": 1.88, "its_most_changed_bonds_free_and_adsorbed_ang": {"Al–C": [[1.979, 1.938]], "C–H": [[1.097, 1.093], [1.097, 1.093], [1.097, 1.093]]}, "largest_move_in_the_slab_but_for_H_ang": {"Cu": 0.05}, "shortest_distance_to_its_periodic_images_ang": 8.39}, "parts_of_the_energy_eV": {"straining_the_slab": 0.02, "straining_the_adsorbate": 0.02, "joining_the_two_in_those_shapes": -3.36}, "rVV10's_term_within_the_whole_eV": -0.23, "bader_charges_e": {"net_on_the_adsorbate's_atoms": 1.1, "at_its_closest_bonds_before_and_after": {"adsorbate Al (which had bonds to 1 C)": [0.81, 1.83], "surface Cu": [-0.03, -0.36]}}, "dipole_of_the_free_adsorbate_debye": 0.83, "work_function_clean_and_covered_eV": [4.93, 4.47], "d_band_centre_of_the_clean_site_from_the_fermi_level_eV": {"Cu": -2.61}, "vibrations": {"about": "Harmonic and unscaled. The slab is fixed but for atoms bonded to the adsorbate (unless 6.5 or more times as heavy as their partner), so some modes are partly the slab's. The zero-point change is with all of it fixed. The adsorbed list has only modes with over 12% of their kinetic energy on the adsorbate. Modes against the surface are rough, and those under 100 cm⁻¹ aren't listed.", "free_per_cm": [3056, 3055, 2973, 1417, 1416, 1178, 585, 426, 425], "adsorbed_per_cm": [3100, 3099, 3011, 1430, 1429, 1192, 672, 618, 618, 282, 210, 207, 127, 103, 100], "change_of_zero_point_energy_on_adsorption_eV": 0.08}, "other_relaxed_structures": [{"binding": "Its Al is bonded to 3 Cu of the surface, in a hollow with an atom of the next layer beneath it.", "closest_bonds": ["adsorbate Al (which had bonds to 1 C) to surface Cu, 2.40 Å", "adsorbate Al (which had bonds to 1 C) to surface Cu, 2.40 Å"], "energy_from_the_same_zero_eV": -3.31}], "structure": {"about": "In Å, from the slab's nearest atom, with z along the outward normal.", "cell_ang": [[10.07, 0.0, 0.0], [-5.035, 8.721, 0.0], [0.0, 0.0, 23.0]], "adsorbate": ["Al 0.02 1.46 1.91", "C 0.01 1.47 3.84", "H 0.29 2.45 4.23", "H 0.72 0.73 4.24", "H -0.98 1.22 4.23"], "nearest_atoms_of_the_slab": ["Cu 0.00 0.00 0.00", "Cu 1.28 2.22 0.00", "Cu -1.27 2.21 0.01", "Cu 2.51 0.03 0.05", "Cu -2.50 0.03 0.04", "Cu 0.00 4.37 0.04", "Cu 1.27 0.75 -2.04", "Cu -1.25 0.74 -2.04", "Cu 0.01 2.93 -2.04", "Cu 1.26 -2.16 0.02"]}}, "as_the_other_functionals_relaxed_it": {"rev-vdW-DF2": {"lattice_longer_by_percent": 1.3, "bond_from_its_Al_to_Cu_ang": 2.42}, "vdW-DF2": {"lattice_longer_by_percent": 5.4, "bond_from_its_Al_to_Cu_ang": 2.46}, "RPBE": {"lattice_longer_by_percent": 3.2, "bond_from_its_Al_to_Cu_ang": 2.45}}, "orbital_levels_from_the_vacuum_eV": {"about": "An empty level within 1.2 eV of the vacuum is left out.", "r²SCAN+rVV10": {"free_adsorbate": {"highest_filled": -4.79, "lowest_empty": -1.9}}}, "runs_below": "They are those on the slab with its adsorbate, and any that ran out of memory. The references' had like inputs, and are left out with their warnings. The first steps were stopped after six on purpose, which the DFT code can call a failure.", "run_times": ["relaxations with a learned potential, and not DFT (69 atoms): 18 s on one shared H100.", "search for poses with the learned potential PET-MAD-S 1.6.0 and D3 (69 atoms): 1,231 s on 16 vCPUs (AMD EPYC).", "r²SCAN+rVV10 first steps from several poses in the DFT code, 3 runs (69 atoms): 246 to 789 s each on 8 vCPUs (AMD EPYC).", "r²SCAN+rVV10 relaxation (69 atoms): 169 s on 8 vCPUs (Intel Xeon).", "r²SCAN+rVV10 forces at displaced structures, for vibrations, in the DFT code (69 atoms): 3,037 s on 8 vCPUs (AMD EPYC).", "r²SCAN+rVV10 single point, 3 runs (69 atoms): 355 to 1,988 s each on 8 vCPUs (AMD EPYC, Intel Xeon).", "rev-vdW-DF2 relaxation (69 atoms): 309 s on 8 vCPUs (Intel Xeon).", "rev-vdW-DF2 single point (69 atoms): 127 s on 8 vCPUs (AMD EPYC).", "vdW-DF2 relaxation (69 atoms): 124 s on 8 vCPUs (AMD EPYC).", "vdW-DF2 single point (69 atoms): 117 s on 16 vCPUs (AMD EPYC).", "RPBE relaxation (69 atoms): 186 s on 8 vCPUs (AMD EPYC).", "RPBE single point (69 atoms): 71 s on 16 vCPUs (AMD EPYC)."]}